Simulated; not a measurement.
{"fragment": "TaCp(CO)3", "formula": "TaC8H5O3", "abbreviations": {"Cp": "cyclopentadienyl, C5H5"}, "face": "TaSi₂(10-12)", "about": "Part of a network of reactions for the thermal atomic layer deposition of TaSi2 on itself. The slab was cut from the crystal at rev-vdW-DF2's lattice (a = 4.800, c = 6.586 Å), and is 7.6 Å thick, with its lowest 52% of atoms held and Si outermost. In rev-vdW-DF2 it had the lowest surface energy of 24 endings of 6 low-index faces that aren't polar, each in its smallest cell, at chemical potentials midway between those of the film's equilibria with its two neighbouring solids. In rev-vdW-DF2's tests of this slab with Cl, CO and an adatom, a finer k-mesh than the energies' moved an energy of adsorption by up to 0.009 eV (0.6%), a wider cell (where the site was the same) by 0.01 eV (0.7%), and more held layers by 0.06 eV (3.8%), where the percentages are of those energies' mean size.", "method": "Plane-wave PAW DFT. rev-vdW-DF2 made the structures and vibrations, from starts that learned potentials proposed, and r²SCAN+rVV10, optB88-vdW and RPBE are single points on those structures. optB88-vdW is close kin to rev-vdW-DF2, so their agreement shows little, and RPBE has no dispersion, so it binds large fragments too weakly. A star marks what is adsorbed. Each fragment is alone in its cell on a clean face, where a film that grows is crowded and rough. Energies are electronic, with no zero-point energy unless they say so. The slab is Ta36Si80, with its lowest 60 atoms held, in a cell of 2.04 nm² by 25 Å, with a dipole correction. Its k-mesh is 2×2 shifted for structures and 2×2 shifted for energies, which are extrapolated from a Gaussian smearing of 0.2 eV. Each energy had a search for lower electronic states. rev-vdW-DF2's also tested for a magnet, and the other methods have spin only where it found one. Free molecules and solids were relaxed in rev-vdW-DF2 too, in cells and meshes of their own, and each method has one cutoff for them and the slab. Atoms count as bonded within 1.22 times the sum of their covalent radii plus 0.1 Å, and hollows of different stacking aren't told apart. Wavenumbers are with the slab held still, so by the reduced mass the stretch of a bond to one of its atoms is too low, by up to about half where that atom is much the lighter.", "search": "The learned potential PET-MAD relaxed 112 starts, which were made by docking it at random sites. It then tried 96 changes to the lowest. Another learned potential relaxed 144 more starts. DFT relaxed 5 of the proposed structures. Its state came from none of those searches' starts, but from a second search or a saddle's descent.", "known_errors": ["Against 9 binding energies of H, O and small molecules on Ru, Rh and Ir, derived from measurements, the mean absolute error was 0.33 eV (29% of the mean size) in rev-vdW-DF2, 0.49 (43%) in r²SCAN+rVV10, 0.33 (29%) in optB88-vdW and 0.29 (25%) in RPBE. In rev-vdW-DF2, all of them were too strong. RPBE's error is mostly that of NH₃ and two alkanes, which it binds too weakly or not at all. In rev-vdW-DF2, 7 differences between them of over 0.2 eV (0.61 on average) were 25% off, and 100% had the right sign. So rev-vdW-DF2 missed our pass mark (0.2 eV and 25%, with differences under 50% off and 85% right in sign). Trends between faces are barely tested. No measured case had a halogen, a precursor or a large ligand, or was on Mo or a compound.", "In all 26 whole reactions that were checked against tabulated enthalpies (of metal halides, carbonyls and RuO₄), all four methods put the way from the gaseous precursor to the film too far uphill, by a mean 1.6 to 1.9 eV a molecule (47% to 57% of the mean size). Their spread doesn't show this error, and how it's shared among the steps is unknown.", "A random 75 early fragments were searched again, about three times as hard and from another seed. In rev-vdW-DF2 that found a state over 0.1 eV lower (3% of a mean formation energy) in 6 of them, by at most 0.8 eV. The larger ones among them had had about 50 to 65 starts on PET-MAD, where later ones have 112."], "first_starts_that_became_something_else_on_PET-MAD": {"TaOCpC(CO)2*": 4, "TaCp(CO)2* + CO*": 4, "Ta(OCCO)Cp(CO)*": 2, "TaCpC(CO)2* + O*": 1, "others": 2}, "formation_energy_eV": {"reaction": "Ta(solid) + 8 CH4(g) + 3 H2O(g) → TaCp(CO)3* + 16.5 H2(g)", "rev-vdW-DF2": 8.76, "r²SCAN+rVV10": 10.1, "optB88-vdW": 8.43, "RPBE": 11.54, "range": "3.11 eV, 32% of their mean size (1.67 eV without RPBE)", "signs": "agree"}, "in_rev-vdW-DF2": {"bonded": "Ta to 3 Si and 1 Ta; C to 1 Si and 2 Ta; O to 1 Ta", "bonds_to_the_slab_Å": {"Ta1–Si(s)": [2.69, 2.7, 2.72], "Ta1–Ta(s)": [3.28], "C14–Ta(s)": [2.08, 2.38], "C14–Si(s)": [2.14], "O15–Ta(s)": [2.13]}, "own_bonds_Å": {"Ta1–C2": 2.41, "Ta1–C4": 2.42, "C2–C4": 1.43, "Ta1–C6": 2.43, "C4–C6": 1.43, "Ta1–C8": 2.43, "C6–C8": 1.43, "Ta1–C10": 2.42, "C2–C10": 1.43, "C8–C10": 1.42, "Ta1–C12": 2.06, "C12–O13": 1.16, "Ta1–C14": 2.66, "C14–O15": 1.28, "Ta1–C16": 2.06, "C16–O17": 1.16}, "bader_charge_e": -0.88, "bader_charges_e": {"Ta1": 1.56, "C2": -0.14, "C4": -0.14, "C6": -0.15, "C8": -0.12, "C10": -0.12, "C12": 0.72, "O13": -1.12, "C14": -0.24, "O15": -1.13, "C16": 0.71, "O17": -1.11}, "work_function_eV": {"clean": 4.95, "with_it": 4.39}, "d_band_centre_of_the_bonded_atoms_when_clean_eV": 0.59, "largest_move_of_a_slab_atom_Å": 1.25, "wavenumbers_cm-1": "48 59 68 83 96 100 107 109 127 143 184 289 305 317 327 342 393 401 416 427 449 465 481 513 599 602 818 821 826 831 848 909 920 999 1001 1048 1054 1110 1244 1294 1343 1355 1414 1415 1904 1929 3115 3132 3141 3151 3158", "poses_and_their_eV_above_it_on_the_structures_mesh": [["Ta to 3 Si and 1 Ta; C to 1 Si and 2 Ta; O to 1 Ta", 0.0], ["Ta to 1 Si and 2 Ta; C to 1 Si and 1 Ta; O to 1 Si (×2); C to 2 Si and 1 Ta", 0.08], ["Ta to 2 Si and 1 Ta; C to 1 Si and 2 Ta; O to 1 Ta", 0.26], ["Ta to 2 Si and 1 Ta; C to 2 Ta; O to 1 Ta", 0.33], ["Ta to 3 Si and 1 Ta; C to 1 Si and 2 Ta; O to 1 Ta", 0.44]], "structure_Å": "Ta1 0.00 0.00 1.63; C2 1.81 -0.29 3.19; H3 2.44 -1.16 3.12; C4 2.03 0.96 2.53; H5 2.87 1.20 1.88; C6 0.96 1.84 2.88; H7 0.86 2.88 2.58; C8 0.09 1.14 3.77; H9 -0.81 1.54 4.23; C10 0.62 -0.17 3.96; H11 0.18 -0.94 4.59; C12 -1.94 0.59 1.94; O13 -3.01 0.90 2.26; C14 2.08 -0.57 0.06; O15 3.10 -1.02 0.68; C16 -0.90 -1.78 2.14; O17 -1.44 -2.74 2.50; Ta(s) 1.07 0.43 -1.45; Si(s) -1.47 -0.63 -0.57; Si(s) 0.54 -2.05 -0.05; Si(s) -0.53 2.10 0.04; Ta(s) 4.11 -0.65 -1.16"}, "notes_on_the_results": {"doubts": ["It moves an atom of the slab by 1.25 Å, so it doesn't simply lie on the face as that was cut."]}, "run_times": ["a search for a fragment's poses with the learned potential PET-MAD (133 atoms): 1,660 s on 16 vCPUs (AMD EPYC).", "relaxations with a learned potential, and not DFT (133 atoms): 22 s on one shared H100.", "rev-vdW-DF2 relaxation of a slab, 6 runs (116 to 133 atoms): 125 to 1,008 s each on 16 vCPUs (AMD EPYC, Intel Xeon).", "rev-vdW-DF2 single point on a slab, with a search for lower electronic states, 4 runs (116 to 133 atoms): 76 to 455 s each on 16 vCPUs (AMD EPYC, Intel Xeon).", "r²SCAN+rVV10 single point on a slab, with a search for lower electronic states, 2 runs (116 to 133 atoms): 307 to 401 s each on 16 vCPUs (AMD EPYC, Intel Xeon).", "optB88-vdW single point on a slab, with a search for lower electronic states, 2 runs (116 to 133 atoms): 67 to 82 s each on 16 vCPUs (AMD EPYC).", "RPBE single point on a slab, with a search for lower electronic states, 2 runs (116 to 133 atoms): 66 to 81 s each on 16 vCPUs (AMD EPYC).", "rev-vdW-DF2 force constants of an adsorbate by finite differences in the DFT code, 3 runs (133 atoms): 2,236 to 3,487 s each on 16 vCPUs (Intel Xeon)."]}